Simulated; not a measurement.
{"formula": "Sc3InB", "space_group": "Pm-3m", "property": "relaxed structure and formation energy", "method": {"name": "r²SCAN", "program": "dft", "known_error": "On alloys and other crystals with few anions or none in our tests, it missed measured formation enthalpies by 0.05 eV per atom and volumes by 1.5% on average. Its competing phases and elements may have used any of our builds. Put on one zero, their energies agreed within 0.13 meV per atom in nine of ten, but about one magnetic run in fifty ended in another state."}, "notes": ["A learned potential took the relaxation's first steps, and DFT finished it. No distortion of lower symmetry was looked for, except any that an order of spins or orbitals brings, so the crystal may be unstable against one.", "The hull is built from a list of measured and predicted phases of these elements, in the same method. Most of those were relaxed by a learned potential and then loosely by DFT, which in a few left the potential's cell as it was.", "In our tests the cohesive energies of 22 transition metals missed by 0.4 eV per atom on average, and a compound carries its elements' errors in proportion.", "The states at the Fermi level are averaged over about 0.1 eV.", "Our list of phases has no other structure of this formula, so none was compared."], "values": {"formation_energy_eV_per_atom": -0.489, "energy_above_hull_meV_per_atom": 83, "cohesive_energy_eV_per_atom": 4.62, "band_gap_eV": 0.0, "states_at_fermi_level_per_eV_per_atom": 0.83, "unenhanced_sommerfeld_coefficient_mJ_per_K2_per_mol_of_atoms": 1.97, "density_g_per_cm3": 4.22, "volume_Å3_per_atom": 20.52, "magnetic_order": "none", "dimensions_of_bonding": 3, "is_polar": false, "nearest_neighbours_Å": {"Sc–B": 2.34, "Sc–In": 3.31}, "neighbours": {"Sc": "2 B at 2.34 Å (180° apart), 8 Sc at 3.31 Å and 4 In at 3.31 Å", "In": "12 Sc at 3.31 Å [cuboctahedron]", "B": "6 Sc at 2.34 Å [BSc₆ octahedron]"}, "lowest_mixture_of_other_formulas": [{"formula": "Sc6In2B", "space_group": "Fm-3m", "share_of_atoms": 0.6, "formation_energy_eV_per_atom": -0.493, "structure_is_from": "Alexandria"}, {"formula": "ScB2", "space_group": "P6/mmm", "share_of_atoms": 0.2, "formation_energy_eV_per_atom": -0.903, "structure_is_from": "the Materials Project"}, {"formula": "Sc2In", "space_group": "P6_3/mmc", "share_of_atoms": 0.2, "formation_energy_eV_per_atom": -0.477, "structure_is_from": "the Materials Project"}], "energy_above_that_mixture_meV_per_atom": 83}, "measured": ["Measured: volume 18.96 Å³/atom (diffraction)."], "structure": {"cell": {"a": 4.681}, "sites": [["Sc", "3c", 0, 0.5, 0.5], ["In", "1a", 0, 0, 0], ["B", "1b", 0.5, 0.5, 0.5]], "relaxed_in": "r²SCAN", "before_relaxation": {"source": "a calculated one from the Materials Project", "space_group": "Pm-3m", "cell": {"a": 4.689}, "sites": [["Sc", "3c", 0, 0.5, 0.5], ["In", "1a", 0, 0, 0], ["B", "1b", 0.5, 0.5, 0.5]]}}, "notes_on_the_results": {"notes": ["The formation energy is relative to hcp Sc (ferromagnetic in r²SCAN, unlike the real metal; the moments lower that metal by about 40 meV per Sc atom), tetragonal In and α-rhombohedral B.", "The relaxed crystal is itself among the listed phases, one from the Materials Project, and the Materials Project or the COD lists a sample in its space group.", "No lower state came from starting with parallel or opposed spins."]}, "run_times": {"relaxation_and_ground_state": ["The learned potential PET-MAD, first guess at the structure, which DFT may not use (5 atoms): 16 s on 4 vCPUs (AMD EPYC).", "r²SCAN single point, 10 runs: from 6 s (5 atoms, 5×5×5 k-mesh, spin-polarised) to 14 s (10 atoms, 216 k-points, spin-polarised, light settings) on 4 vCPUs, summing to 93 s.", "r²SCAN relaxation (5 atoms, 500 k-points, 4 steps): 7 s on 4 vCPUs (AMD EPYC).", "r²SCAN single point with band energies (5 atoms, 500 k-points, bands at 85 k-points): 7 s on 4 vCPUs (AMD EPYC).", "Together these used 8.2 vCPU-minutes."]}}